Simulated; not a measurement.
{"property": "formation energy and charge levels of a defect in a 2D semiconductor or insulator", "host": "monolayer ZrS₂ (1T)", "formula": "ZrS2", "defect": "an interstitial of Zr inside the layer", "symbol": "Zr_i", "series": ["Interstitials in monolayer ZrS₂, with what is put in changing", "Monolayers with Zr as an interstitial, with the host changing"], "method": "Plane-wave PAW DFT in our DFT code, on a free-standing monolayer that repeats only in its plane, with no symmetry and no vibrations. r²SCAN+rVV10 made 94 rough relaxations in a cell of 36 sites at one k-point, from different sites, remade bonds, random moves and net spins, and from the lowest neutral shapes among 120 relaxations in the learned potential PET-MAD and in another. r²SCAN+rVV10 relaxed the lowest few at each charge in the main cell of 108 sites at Γ, and HSE06, which has no dispersion here, relaxed the lowest few of those, and each charge's shape at the next. r²SCAN+rVV10 also tried HSE06's lowest. rev-vdW-DF2 relaxed only r²SCAN+rVV10's lowest, or failing that HSE06's. Each of these three functionals has its own lattice, which is held. Forces were brought under 0.025 eV/Å. The charges from −2 to +2 were tried. The screened hybrid is a single point on HSE06's structure. It is r²SCAN with a share of exact exchange that follows the sheet's calculated screening, from 9% at short range to 100% at long range. Spin–orbit coupling is only in the values that name it, which are single points with any moment along the normal. Each listed charge's lowest state in the main cell was tested by our DFT code's search for lower electronic states. A charged cell is corrected to a lone defect by our own form of the dielectric-slab correction (after Komsa and others, Phys. Rev. X 4, 031044), with r²SCAN+rVV10's static polarisabilities and the far atoms' potentials.", "lab_check_and_known_error": "This kind missed its lab check for levels, sites and ionisation energies, and passed it for the type of doping. The levels were measured by tunnelling in Mo and W dichalcogenides on substrates, while these sheets are free, and are themselves uncertain by 0.1 to 0.35 eV. With spin–orbit shifts added, HSE06's one-electron levels missed 21 measured depths by 0.30 eV on average (14% of the gap, against a mark of 10%), mostly by being shallower, and ordered 87% of clearly different pairs rightly. Its charge transition levels missed 12 by 0.29 eV (15%), the screened hybrid's by 0.27 (14%), and both ordered only 55% rightly. HSE06 had the measured type of doping in 24 of 26 cases, and the site, shape or spin in 10 of 14, some of them measured on thicker crystals, and two hosts' ionisation energies missed by 3% on average. Before doubtful measurements were set aside those were 25 of 29, 10 of 15 and, for three hosts, 6%. No formation energy was checked against a measurement. In r²SCAN+rVV10, and mostly in Mo and W dichalcogenides, a cell about twice as large moved formation energies and levels by 0.02 eV on average (under 1% of the mean energy or gap), though a shallow carrier's can move by 0.2. In that functional VASP repeated 49 formation energies to 0.02 eV on average (0.7% of their mean size), and 99 levels to under 0.01 eV (0.3% of the gap). In 59 cases from across this kind, a search with three times the starts found an HSE06 state that was over 0.1 eV lower (4% of a typical gap) at 10 of 195 charges, by up to 0.85 eV, though at none in a Mo or W dichalcogenide.", "definitions": "A defect counts as named while its guests stay near their sites and no other atom leaves its own by most of a bond. Other defects of the same atoms, such as swaps, weren't searched in full. Charge transition levels are thermodynamic, between the lowest shapes and spins found at each charge, and include the weakly screened energy of charging a sheet in vacuum. Of the band gaps, only the screened hybrid's and G₀W₀'s have that energy too, so a level just beyond another method's edge (a negative depth) can be inside a free sheet's gap. The screened hybrid's depths can be a few tenths of an eV too large, as its gap is mostly wider than G₀W₀'s and lacks spin–orbit coupling. A substrate or a dielectric would narrow the gap, and make donors and acceptors shallower. A carrier spreads over the cell if its mean weight on the outer half of the atoms is over 60% of that on all. A charge that is only such a carrier isn't counted, and a method that doesn't hold a charge has no value for its levels. A defect that is positive at mid-gap acts as a donor, and one that is negative as an acceptor, while a neutral one may still be a deep trap. There two charges are given where a level lies within 0.1 eV, and a neutral defect's spread carrier counts as given up. The screening length is 2π times the in-plane polarisability. One-electron levels are Kohn–Sham eigenvalues above that method's valence band, aligned by the far atoms with no charge correction. They're among the ten bands on either side of the last filled one, less those that spread over the cell. Without spin or spin–orbit coupling each holds two electrons. HSE06's solid reservoirs have r²SCAN+rVV10's cells, which are scaled to its own minimum unless they hold layers, chains or molecules. In a limit that is rich in one of the host's elements, the monolayer sets the other's, and no further compound is considered. A method in which the monolayer is unstable against its elements has no such limits. Heights count from the bent sheet, and nearest atoms are in Å from the defect's middle, with z along the normal. Moments are Hirshfeld's. A small v is a vacancy.", "notes": ["In HSE06 and r²SCAN+rVV10 neutral Zr_i is metastable, since the same atoms are lower as another defect, which is described at the end. No barrier between them was calculated, and no other neutral value is of that form.", "Zr_i(0) is counted, in r²SCAN+rVV10 and the runs that start from it, with a net spin of 2 μB.", "At the charge -1, r²SCAN+rVV10 didn't hold a further electron at the defect.", "At the charge -2, r²SCAN+rVV10 didn't hold a further electron at the defect.", "The charge +3 wasn't tried, and may be stable too."], "host_values": {"lattice_constants_Å": {"HSE06": [3.678], "r²SCAN+rVV10": [3.678], "rev-vdW-DF2": [3.664]}, "bonds_in_HSE06_Å": {"Zr–S": [2.56]}, "band_gap_eV": {"HSE06": 2.05, "screened hybrid": 2.86, "r²SCAN+rVV10": 1.54, "rev-vdW-DF2": 1.14, "r²SCAN+rVV10 with spin–orbit coupling": 1.49, "G₀W₀ from r²SCAN, on HSE06's structure": 2.77}, "valence_band_from_the_vacuum_eV": {"HSE06": -7.11, "screened hybrid": -7.51, "r²SCAN+rVV10": -6.8, "rev-vdW-DF2": -6.59, "r²SCAN+rVV10 with spin–orbit coupling": -6.76}, "static_screening_length_in_r²SCAN+rVV10_Å": 122.3, "carriers_trapped_by_the_perfect_sheet": {"about": "In the same cells and methods, the sheet with no defect was searched for a pair of holes or of electrons that traps itself, from joined atoms and broken bonds, and in HSE06 for a single carrier, from a few distortions. A positive depth means that they are lower trapped than in the band, and a negative one that the state is metastable. No barrier to trapping was calculated, and none of this was checked against a measurement.", "states": [{"carriers": "two holes", "structure_in_HSE06": "Of the host's atoms, these have drawn together: S–S from 3.68 to 2.08 Å. Of the host's atoms, these have drawn apart: S–Zr from 2.56 to 3.67 Å (×2). The sheet bends by 0.3 Å across the cell.", "transition": "(+2/0)", "above_the_valence_band_eV": {"HSE06": -0.04, "screened hybrid": 0.24, "r²SCAN+rVV10": -0.44}}]}, "formation_energy_eV_per_formula_unit": {"HSE06": -5.29, "r²SCAN+rVV10": -5.19, "rev-vdW-DF2": -4.7}}, "formation_energy_when_neutral_eV": {"caution": "Some of these results are doubtful; see the notes after them.", "from hcp Zr": {"HSE06": 0.89, "r²SCAN+rVV10": 0.9, "rev-vdW-DF2": 0.64}, "Zr-rich": {"HSE06": 0.89, "r²SCAN+rVV10": 0.9, "rev-vdW-DF2": 0.64}, "S-rich": {"HSE06": 6.19, "r²SCAN+rVV10": 6.09, "rev-vdW-DF2": 5.34}, "notes_on_the_results": {"caution": ["The defect overlaps its images, so this value depends on the cell's size. In r²SCAN+rVV10 it moves by +0.14 eV from Γ to the zone's boundary. In r²SCAN+rVV10 and rev-vdW-DF2 a carrier spreads over the cell, unlike in HSE06. At the charge 0, r²SCAN+rVV10 has another shape or spin than HSE06, and rev-vdW-DF2 starts from that. At the charge 0 the same atoms were 0.5 eV lower as another defect, in HSE06, which isn't counted. The defect bends or strains the whole cell, so its energies depend on the cell's size, and a substrate would change them."]}}, "energy_released_as_the_free_neutral_atom_joins_the_sheet_eV": {"HSE06": 4.81, "r²SCAN+rVV10": 5.05, "rev-vdW-DF2": 5.71}, "charge_with_the_Fermi_level_at_mid_gap": {"HSE06": "+2", "screened hybrid": "+2", "r²SCAN+rVV10": "+2", "rev-vdW-DF2": "+2 or +1"}, "charges_stable_within_the_gap": {"HSE06": [2, 1, 0], "screened hybrid": [2, 1, 0]}, "charge_transition_levels": [{"transition": "(+2/+1)", "caution": "Some of these results are doubtful; see the notes after them.", "from_the_vacuum_eV": {"HSE06": -5.77, "screened hybrid": -5.8, "r²SCAN+rVV10": -5.82, "rev-vdW-DF2": -5.95, "r²SCAN+rVV10 with spin–orbit coupling": -5.82}, "above_the_valence_band_eV": {"HSE06": 1.34, "screened hybrid": 1.7, "r²SCAN+rVV10": 0.98, "rev-vdW-DF2": 0.64, "r²SCAN+rVV10 with spin–orbit coupling": 0.94}, "below_the_conduction_band_eV": {"HSE06": 0.71, "screened hybrid": 1.16, "r²SCAN+rVV10": 0.55, "rev-vdW-DF2": 0.5, "r²SCAN+rVV10 with spin–orbit coupling": 0.55}, "notes_on_the_results": {"caution": ["In rev-vdW-DF2 a carrier spreads over the cell, unlike in HSE06."]}}, {"transition": "(+1/0)", "caution": "Some of these results are doubtful; see the notes after them.", "from_the_vacuum_eV": {"HSE06": -5.35, "screened hybrid": -5.37, "r²SCAN+rVV10": -5.45, "rev-vdW-DF2": -5.63, "r²SCAN+rVV10 with spin–orbit coupling": -5.45}, "above_the_valence_band_eV": {"HSE06": 1.76, "screened hybrid": 2.13, "r²SCAN+rVV10": 1.35, "rev-vdW-DF2": 0.96, "r²SCAN+rVV10 with spin–orbit coupling": 1.31}, "below_the_conduction_band_eV": {"HSE06": 0.29, "screened hybrid": 0.72, "r²SCAN+rVV10": 0.19, "rev-vdW-DF2": 0.18, "r²SCAN+rVV10 with spin–orbit coupling": 0.18}, "notes_on_the_results": {"caution": ["In r²SCAN+rVV10, rev-vdW-DF2 and r²SCAN+rVV10 with spin–orbit coupling a carrier spreads over the cell, unlike in HSE06. At the charge 0, r²SCAN+rVV10 has another shape or spin than HSE06, and rev-vdW-DF2 starts from that. At the charge 0 the same atoms were 0.5 eV lower as another defect, in HSE06, which isn't counted."]}}], "agreement_of_the_methods": "HSE06, r²SCAN+rVV10 and rev-vdW-DF2 agree on the sign of the formation energy from the elements, and span 0.26 eV, or 29% of the largest. HSE06, screened hybrid, r²SCAN+rVV10 and rev-vdW-DF2 agree on its charge at mid-gap, though a level lies close to there. From the vacuum, the 4 functionals' (+2/+1) levels span 0.18 eV, or 9% of HSE06's gap. From the vacuum, the 4 functionals' (+1/0) levels span 0.28 eV, or 14% of HSE06's gap.", "states": [{"charge": 2, "method": "HSE06", "net_spin_μB": 0, "structure": "One Zr lies 1.34 Å along the normal and 0.57 Å sideways from a site of Zr, with 4 S at 2.43 (×2), 2.46 and 2.54 Å and 5 Zr at 3.00, 3.50 (×2) and 4.11 (×2) Å. From it, that site's other neighbours are 2 S at 4.36 Å. One Zr lies 1.34 Å along the normal and 0.57 Å sideways from a site of Zr, with 4 S at 2.43 (×2), 2.46 and 2.54 Å and 5 Zr at 3.00, 3.50 (×2) and 4.11 (×2) Å. The sheet bends by 0.4 Å across the cell.", "Bader_charges_e": ["Zr +1.84", "Zr +1.84"], "one_electron_levels_in_the_gap_eV": {"HSE06": ["0.87: filled, 71% on Zr, 29% on S"], "r²SCAN+rVV10 with spin–orbit coupling": ["0.76 (×2): filled"]}, "charge_correction_eV": 1.96, "nearest_atoms": ["Zr 0.49 0.28 1.39", "Zr -0.49 -0.28 -1.39", "S -1.58 -0.91 0.81", "S 1.58 0.91 -0.81", "S -0.14 2.58 1.87", "S 2.16 -1.41 1.87", "S 0.14 -2.58 -1.87", "S -2.16 1.41 -1.87", "Zr 1.82 3.34 0.34", "Zr -3.80 0.09 -0.34", "Zr 3.80 -0.09 0.34", "Zr -1.82 -3.34 -0.34", "S 3.61 2.09 1.70", "S -3.62 -2.09 -1.70", "Zr -1.91 3.31 0.00", "Zr 1.91 -3.31 0.00"]}, {"charge": 1, "method": "HSE06", "net_spin_μB": 1, "structure": "One Zr lies 1.31 Å along the normal and 0.51 Å sideways from a site of Zr, with 4 S at 2.45 (×2), 2.48 and 2.56 Å and 5 Zr at 2.91, 3.52 (×2) and 3.94 (×2) Å. From it, that site's other neighbours are 2 S at 4.33 Å. One Zr lies 1.31 Å along the normal and 0.51 Å sideways from a site of Zr, with 4 S at 2.45 (×2), 2.48 and 2.56 Å and 5 Zr at 2.91, 3.52 (×2) and 3.94 (×2) Å. The sheet bends by 0.5 Å across the cell.", "largest_moments_μB": ["Zr 0.20", "Zr 0.20", "Zr 0.14", "Zr 0.14"], "Bader_charges_e": ["Zr +1.73", "Zr +1.73"], "one_electron_levels_in_the_gap_eV": {"HSE06": ["0.86: up, filled, 74% on Zr, 26% on S", "1.43: up, filled, 63% on Zr, 37% on S", "1.02: down, filled, 74% on Zr, 25% on S"], "r²SCAN+rVV10 with spin–orbit coupling": ["0.71: filled", "0.87: filled", "1.22: filled"]}, "charge_correction_eV": 0.54, "nearest_atoms": ["Zr 0.44 0.25 1.36", "Zr -0.44 -0.25 -1.36", "S 1.65 0.95 -0.78", "S -1.65 -0.95 0.78", "S 2.18 -1.39 1.91", "S 0.11 -2.58 -1.90", "S -2.18 1.39 -1.90", "S -0.11 2.58 1.90", "Zr 3.80 -0.06 0.39", "Zr 1.84 3.33 0.38", "Zr -1.85 -3.33 -0.38", "Zr -3.80 0.07 -0.38", "Zr 1.83 -3.17 0.00", "Zr -1.83 3.17 0.00", "S -3.67 -2.12 -1.74", "S 3.67 2.12 1.75"], "next_states_found": [{"higher_by_eV": {"HSE06": 0.12}, "net_spin_μB": 1, "structure": "One Zr lies 1.29 Å along the normal and 0.58 Å sideways from a site of Zr, with 4 S at 2.43 (×2), 2.46 and 2.51 Å and 5 Zr at 3.04, 3.48 (×2) and 4.09 (×2) Å. From it, that site's other neighbours are 2 S at 4.26 Å. One Zr lies 1.29 Å along the normal and 0.91 Å sideways from a site of Zr, with 5 S at 2.45 (×2), 2.52, 2.57 and 3.06 Å and 5 Zr at 3.04, 3.27 (×2) and 4.16 (×2) Å. The sheet bends by 0.3 Å across the cell."}, {"higher_by_eV": {"HSE06": 0.18}, "net_spin_μB": 1, "structure": "One Zr lies 1.33 Å along the normal and 0.58 Å sideways from a site of Zr, with 4 S at 2.43 (×2), 2.47 and 2.54 Å and 5 Zr at 2.99, 3.49 (×2) and 4.11 (×2) Å. From it, that site's other neighbours are 2 S at 4.34 Å. One Zr lies 1.33 Å along the normal and 0.58 Å sideways from a site of Zr, with 4 S at 2.43 (×2), 2.47 and 2.54 Å and 5 Zr at 2.99, 3.49 (×2) and 4.11 (×2) Å. The sheet bends by 0.4 Å across the cell."}]}, {"charge": 0, "method": "HSE06", "net_spin_μB": 0, "structure": "One Zr lies 1.29 Å along the normal and 0.45 Å sideways from a site of Zr, with 4 S at 2.46 (×2), 2.49 and 2.60 Å and 5 Zr at 2.84, 3.53 (×2) and 3.80 (×2) Å. From it, that site's other neighbours are 2 S at 4.32 Å. One Zr lies 1.29 Å along the normal and 0.45 Å sideways from a site of Zr, with 4 S at 2.46 (×2), 2.49 and 2.60 Å and 5 Zr at 2.84, 3.53 (×2) and 3.80 (×2) Å. The sheet bends by 0.5 Å across the cell.", "Bader_charges_e": ["Zr +1.61", "Zr +1.61"], "one_electron_levels_in_the_gap_eV": {"HSE06": ["1.10: filled, 76% on Zr, 24% on S", "1.57: filled, 67% on Zr, 33% on S"], "r²SCAN+rVV10 with spin–orbit coupling": ["0.69: filled", "0.85: filled", "1.20: filled"]}, "nearest_atoms": ["Zr 0.39 0.23 1.34", "Zr -0.39 -0.23 -1.35", "S -1.71 -0.99 0.76", "S 1.71 0.99 -0.76", "S -0.09 2.57 1.93", "S 2.17 -1.36 1.93", "S 0.09 -2.57 -1.94", "S -2.17 1.36 -1.94", "Zr 1.76 -3.05 0.00", "Zr -1.76 3.06 0.00", "Zr 3.79 -0.05 0.43", "Zr 1.85 3.31 0.43", "Zr -1.85 -3.31 -0.43", "Zr -3.79 0.05 -0.43", "S 3.71 2.14 1.79", "S -3.71 -2.14 -1.80"], "next_states_found": [{"higher_by_eV": {"HSE06": 0.04}, "net_spin_μB": 0, "structure": "One Zr lies 1.21 Å along the normal and 0.54 Å sideways from a site of Zr, with 4 S at 2.43 (×2), 2.45 and 2.50 Å and 5 Zr at 3.10, 3.48 (×2) and 4.05 (×2) Å. From it, that site's other neighbours are 2 S at 4.14 Å. One Zr lies 1.34 Å along the normal and 1.14 Å sideways from a site of Zr, with 5 S at 2.45 (×2), 2.53, 2.72 and 2.77 Å and 3 Zr at 3.10 and 3.13 (×2) Å. The sheet bends by 0.3 Å across the cell."}, {"higher_by_eV": {"HSE06": 0.07}, "net_spin_μB": 2, "structure": "One Zr lies 1.30 Å along the normal and 0.51 Å sideways from a site of Zr, with 4 S at 2.45 (×2), 2.48 and 2.56 Å and 5 Zr at 2.89, 3.52 (×2) and 3.94 (×2) Å. From it, that site's other neighbours are 2 S at 4.33 Å. One Zr lies 1.30 Å along the normal and 0.52 Å sideways from a site of Zr, with 4 S at 2.45 (×2), 2.48 and 2.56 Å and 5 Zr at 2.89, 3.52 (×2) and 3.94 (×2) Å. The sheet bends by 0.4 Å across the cell."}]}], "lowest_neutral_shapes_of_the_search": [{"method": "r²SCAN+rVV10, roughly, in the small cell", "above_the_lowest_eV": 0.0, "net_spin_μB": 0, "structure": "One Zr lies 1.29 Å along the normal and 0.51 Å sideways from a site of Zr, with 4 S at 2.45 (×2), 2.48 and 2.63 Å and 5 Zr at 2.85, 3.51 (×2) and 3.84 (×2) Å. From it, that site's other neighbours are 2 S at 4.33 Å. One Zr lies 1.29 Å along the normal and 0.51 Å sideways from a site of Zr, with 4 S at 2.45 (×2), 2.48 and 2.63 Å and 5 Zr at 2.85, 3.51 (×2), 3.84 and 3.86 Å. The sheet bends by 0.2 Å across the cell."}, {"method": "r²SCAN+rVV10, roughly, in the small cell", "above_the_lowest_eV": 0.11, "net_spin_μB": 0, "structure": "One Zr lies 1.31 Å along the normal and 0.68 Å sideways from a site of Zr, with 4 S at 2.42 (×2), 2.48 and 2.54 Å and 5 Zr at 3.04, 3.41 (×2) and 4.08 (×2) Å. From it, that site's other neighbours are 2 S at 4.36 Å. One Zr lies 1.31 Å along the normal and 0.71 Å sideways from a site of Zr, with 4 S at 2.42 (×2), 2.49 and 2.54 Å and 5 Zr at 3.04, 3.39 (×2) and 4.08 (×2) Å. The sheet bends by 0.2 Å across the cell."}, {"method": "r²SCAN+rVV10, roughly, in the small cell", "above_the_lowest_eV": 0.11, "net_spin_μB": 0, "structure": "One Zr lies 1.29 Å along the normal and 0.60 Å sideways from a site of Zr, with 4 S at 2.42 (×2), 2.46 and 2.53 Å and 5 Zr at 3.07, 3.44 (×2) and 4.06 (×2) Å. From it, that site's other neighbours are 2 S at 4.28 Å. One Zr lies 1.31 Å along the normal and 0.93 Å sideways from a site of Zr, with 5 S at 2.43 (×2), 2.54, 2.58 and 3.14 Å and 5 Zr at 3.07, 3.27 (×2) and 4.13 (×2) Å. The sheet bends by 0.1 Å across the cell."}, {"method": "r²SCAN+rVV10, roughly, in the small cell", "above_the_lowest_eV": 0.21, "net_spin_μB": 0, "structure": "One Zr lies 1.23 Å along the normal and 0.52 Å sideways from a site of Zr, with 4 S at 2.42 (×2), 2.45 and 2.51 Å and 5 Zr at 3.07, 3.49, 3.51 and 4.03 (×2) Å. From it, that site's other neighbours are 2 S at 4.13 and 4.22 Å. One Zr lies 1.31 Å along the normal and 1.11 Å sideways from a site of Zr, with 5 S at 2.44 (×2), 2.55, 2.72 and 2.88 Å and 4 Zr at 3.07, 3.15, 3.17 and 4.15 Å."}], "the_same_neutral_atoms_as_another_defect": {"lower_by_eV": {"HSE06": 0.47, "r²SCAN+rVV10": 0.47}, "method": "HSE06", "net_spin_μB": 0, "structure": "One Zr lies 1.04 Å beyond the sheet's outer plane of atoms, in line with a site of S on the sheet's far side along the normal, with 3 S at 2.41 Å and 3 Zr at 3.13 (×2) and 3.54 Å."}, "run_times": ["r²SCAN+rVV10 single point in our DFT code (36 atoms): 11 s on 4 vCPUs (AMD EPYC).", "r²SCAN+rVV10 rough relaxations of the search, up to eight in turn, in our DFT code, 18 runs (37 atoms): 42 to 1,126 s each on 4 vCPUs (AMD EPYC, AMD EPYC 9755, Intel Xeon).", "relaxations with a learned potential, and not DFT (37 atoms): 11 s on one shared H100.", "relaxations with the learned potential PET-MAD, and not DFT (37 atoms): 99 s on 16 vCPUs (AMD EPYC).", "r²SCAN+rVV10 single point in our DFT code, 5 runs (108 to 109 atoms): 29 to 96 s each on 16 vCPUs (AMD EPYC, Intel Xeon 6975P-C).", "r²SCAN+rVV10 relaxation in our DFT code, 14 runs (109 atoms): 59 to 526 s each on 16 vCPUs (AMD EPYC, AMD EPYC 9755, Intel Xeon, Intel Xeon 6975P-C).", "HSE06 single point in our DFT code (108 atoms): 15 s on one H200.", "HSE06 relaxation in our DFT code, 12 runs (109 atoms): 13 to 37 s each on one H100.", "r²SCAN+rVV10 search for a lower electronic state in our DFT code, 5 runs (109 atoms): 374 to 1,287 s each on 16 vCPUs (Intel Xeon, Intel Xeon Platinum 8488C).", "HSE06 search for a lower electronic state in our DFT code, 5 runs (109 atoms): 34 to 72 s each on one H100.", "screened hybrid single point in our DFT code (108 atoms): 24 s on one H100.", "screened hybrid single point with a search for a lower electronic state in our DFT code, 3 runs (109 atoms): 47 to 84 s each on one H100.", "rev-vdW-DF2 single point in our DFT code (108 atoms): 21 s on 16 vCPUs (AMD EPYC).", "rev-vdW-DF2 relaxation with a search for a lower electronic state in our DFT code, 3 runs (109 atoms): 90 to 675 s each on 16 vCPUs (Intel Xeon, Intel Xeon 6975P-C).", "r²SCAN+rVV10 spin–orbit single point in our DFT code (108 atoms): 16 s on one H200.", "r²SCAN+rVV10 spin–orbit single point with a search for a lower electronic state in our DFT code, 3 runs (109 atoms): 20 to 30 s each on one H100."]}